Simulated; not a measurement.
{"formula": "Ra3Ir(CN)3", "space_group": "P6_3/m", "property": "electric field gradients and quadrupole couplings", "method": {"name": "r²SCAN", "program": "dft", "known_error": "These runs use's own PAW data, which differ from the ground state's."}, "notes": ["The gradients are for atoms at rest. Vzz is the tensor's principal value of largest size. A coupling is the size of eQVzz/h, for the isotope's tabulated quadrupole moment Q (Stone, IAEA, INDC(NDS)-0833, 2021).", "Spin–orbit coupling is left out, which can move the gradients at and beside Ir. In our tests it moved some heavy elements' by next to nothing, and Bi's in Bi₂Se₃ by over half.", "We haven't compared a gradient at Ra with measurement, so the known error doesn't cover it.", "The remaining notes are on the crystal's structure and ground state.", "Nearly all the compounds of Ra from which the hull is built are copies of like elements' compounds, so a missing competing phase is likelier than usual."], "caution": "Some of these results are doubtful; see the notes after them.", "values": {"sites": {"Ra": {"Vzz_1e21_V_per_m2": 23.5, "asymmetry": 0.35}, "Ir": {"Vzz_1e21_V_per_m2": 32.8, "asymmetry": 0.0, "Vzz_axis": "along c", "isotope": "191Ir", "quadrupole_coupling_size_MHz": 648, "highest_NQR_line_MHz": 324}, "C": {"Vzz_1e21_V_per_m2": -5.3, "asymmetry": 0.13}, "N": {"Vzz_1e21_V_per_m2": -3.38, "asymmetry": 0.88, "isotope": "14N", "quadrupole_coupling_size_MHz": 1.67, "highest_NQR_line_MHz": 1.62}}}, "structure": {"cell": {"a": 9.455, "c": 5.985}, "sites": [["Ra", "6h", 0.3792, 0.0749, 0.25], ["Ir", "2c", "1/3", "2/3", 0.25], ["C", "6h", 0.1511, 0.699, 0.25], ["N", "6h", 0.035, 0.7238, 0.25]], "relaxed_in": "r²SCAN", "starting_structure": "a guess, made by putting other elements into another crystal's structure, with its cell estimated from like compounds, by learned potentials and a fit to DFT's volumes"}, "ground_state": {"method": "r²SCAN", "program": "dft", "energy_above_hull_meV_per_atom": 0, "magnetic_order": "none"}, "notes_on_the_results": {"notes": ["By Löwdin's projections in the DFT code, Ir's d orbitals hold 7.67 electrons, and dxy + dx²−y² − (dxz + dyz)/2 − dz² is −0.41, with z along the axis of Vzz. These counts move charge from anions to cations, so they compare only between sites with like neighbours, and to about 0.03 electron. A positive imbalance makes Vzz more positive, but uneven p orbitals, which aren't counted, often outweigh it.", "The gradient at Ir is less sure than the known error says.", "Where the asymmetry is near 1, Vzz's sign and axis say little.", "The remaining notes are on the crystal's structure and ground state.", "At its size, the gap in r²SCAN is typically 20 to 40% too narrow, by our tests, and can be under half the real one."]}, "run_times": {"this_property": ["r²SCAN single point with electric field gradients (20 atoms, 112 k-points): 17 s on 4 vCPUs (Intel Xeon).", "r²SCAN single point (20 atoms, 112 k-points): 58 s on 4 vCPUs (Intel Xeon).", "Together these used 5.0 vCPU-minutes."]}}